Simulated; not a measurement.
{"formula": "PrAs2", "space_group": "P2_1/c", "property": "quasiparticle band gap", "method": {"name": "G₀W₀ from HSE06, without phonons or spin–orbit coupling", "program": "our DFT code"}, "notes": ["The 4f electrons of Pr are held in the core, so this is the gap between the other bands, and any 4f level inside it is missed. There is no harder PAW file with that core, so every run has the usual one for Pr.", "Our DFT code gives the quasiparticle levels, and our own scripts extrapolate them in plane waves and k-points and interpolate them onto a denser mesh of k-points.", "Coordinates of k are in the reciprocal axes of the conventional cell.", "The remaining notes are on the crystal's structure and ground state.", "Pr is calculated as trivalent, with its 4f electrons held in the core, so their moment and levels are left out. Its PAW file is pslibrary's, regenerated with an added f projector that was set by agreement with VASP."], "caution": "Some of these results are doubtful; see the notes after them.", "structure": {"cell": {"a": 4.181, "b": 6.936, "c": 10.625, "beta": 106.41}, "sites": [["Pr", "4e", 0.0872, 0.1889, 0.3584], ["As", "4e", 0.2808, 0.6229, 0.4516], ["As", "4e", 0.4638, 0.146, 0.6682]], "relaxed_in": "r²SCAN", "starting_structure": "a calculated one from the Materials Project"}, "values": {"band_gap_eV": 0.45, "gap_type": "indirect", "valence_top_at": "zone-boundary point k = (0.5, 0, 0)", "conduction_bottom_at": "zone-boundary point k = (0, 0.5, 0.5)", "least_direct_gap_eV": 1.18, "least_direct_gap_at": "near k = (0.46, 0, −0.82)", "numerical_error_eV": 0.06, "quasiparticle_weight_at_valence_top": 0.78, "quasiparticle_weight_at_conduction_bottom": 0.78, "gap_between_the_same_states_in_HSE06_eV": 0.3, "gap_between_the_same_states_with_bare_exchange_eV": 4.1}, "ground_state": {"method": "r²SCAN", "program": "our DFT code", "energy_above_hull_meV_per_atom": 15, "band_gap_eV": 0.15, "magnetic_order_without_4f_moments": "none"}, "notes_on_the_results": {"notes": ["On 20 k-points, with the screening and the empty bands cut off at 100 eV, G₀W₀'s gap is an unconverged 0.38 eV. Extrapolating the mesh, from 8 and 20 points, changes that by −0.01 eV. Extrapolating the basis, by runs with harder PAW files and cutoffs of up to 260 eV on a coarser mesh, and by a remainder that is fitted to higher cutoffs in small cells, changes it by +0.07 eV. An edge lies between the mesh's points, where the correction is interpolated. The numerical error is about ±0.06 eV, mostly from the basis.", "A gap as narrow as HSE06's screens too strongly, and one step of GW from it is unreliable.", "The remaining notes are on the crystal's structure and ground state.", "Learned potentials relaxed some other structures of this formula and put them higher, and DFT didn't calculate them, so one may still be lower."], "on_the_method": {"known_error": "We have no test from so narrow a gap in HSE06, and in our tests on six crystals whose gaps in r²SCAN are too narrow to start from, G₀W₀ from HSE06 without spin–orbit coupling was 0.1 to 0.5 eV wider than the measured gap."}}, "run_times": {"this_property": ["Our DFT code, G₀W₀@HSE06 quasiparticle energies with their ground state, 2 runs (12 atoms, 753 bands, 100 eV screening cutoff): 37 s (2 k-points) and 1.9 min (8 k-points) on 4 vCPUs (Intel Xeon).", "Our DFT code, G₀W₀@HSE06 quasiparticle energies with their ground state, 4 runs (12 atoms): from 22 s (2 k-points, 804 bands, 105 eV screening cutoff) to 57 s (2 k-points, 2,896 bands, 260 eV screening cutoff) on 16 vCPUs (Intel Xeon), summing to 2.8 min.", "Our DFT code, r²SCAN single point with band energies (12 atoms, 72 k-points, bands at 9 k-points): 17 s on 4 vCPUs (Intel Xeon).", "Together these used 56 vCPU-minutes."]}}